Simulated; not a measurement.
{"formula": "CeAg2CuCl8", "space_group": "P-1", "property": "effective masses", "method": {"name": "r²SCAN+rVV10 without spin–orbit coupling or phonons, as the bare bands' conductivity masses, averaged over each edge's carriers at 300 K", "program": "The DFT code and BoltzTraP2 26.3.1"}, "notes": ["A carrier's mass is the harmonic mean over directions.", "The distance to the next band is the least at one k-point, among the states within 0.1 eV of the edge.", "The moments are held in their order, which a real crystal may have lost at 300 K. Another order, even of nearly the same energy, can halve or double a heavy mass.", "Values are capped at 50 mₑ. A heavier mass is only rough, and the interpolation's noise can make it far too light.", "The remaining notes are on the crystal's structure and ground state.", "r²SCAN binds monovalent Cu in halides too weakly against divalent Cu and the metal, by 0.3 to 0.5 eV for each Cu atom in our tests against measurement. So it makes the real CuCl, CuBr and CuI unstable, and halides with less Cu too stable.", "Without a U, the gap in r²SCAN+rVV10 of a compound with moments on an open d shell can be several times too narrow.", "r²SCAN+rVV10 can choose the wrong magnetic order, or give one to a crystal that really has none."], "caution": "Some of these results are doubtful; see the notes after them.", "structure": {"cell": {"a": 6.037, "b": 6.283, "c": 7.629, "alpha": 87.63, "beta": 87.83, "gamma": 86.25}, "sites": [["Ag", "2i", 0.5083, 0.5123, 0.7236], ["Ce", "1a", 0, 0, 0], ["Cu", "1b", 0, 0, 0.5], ["Cl", "2i", 0.2213, 0.1456, 0.2694], ["Cl", "2i", 0.2572, 0.1613, 0.7541], ["Cl", "2i", 0.2567, 0.6481, 0.0037], ["Cl", "2i", 0.2266, 0.691, 0.5033]], "relaxed_in": "r²SCAN+rVV10", "starting_structure": "a calculated one from the Alexandria database"}, "values": {"electron_mass_mₑ": 38, "electron_masses_by_direction_mₑ": {"at 20° from [01−1]": 20, "at 10° from [011]": 44, "along a": "over 50"}, "electron_density_of_states_mass_mₑ": 16, "effective_density_of_conduction_states_at_300_K_per_cm3": 1.6e+21, "distance_to_the_next_conduction_band_of_its_spin_eV": 0.0, "hole_mass_mₑ": 2.4, "hole_masses_by_direction_mₑ": {"along [1−10]": 0.98, "at 7° from the normal to the ab plane": 7.0, "at 7° from [110]": 16}, "hole_density_of_states_mass_mₑ": 5.5, "effective_density_of_valence_states_at_300_K_per_cm3": 3.2e+20, "distance_to_the_next_valence_band_of_its_spin_eV": 0.01}, "ground_state": {"method": "r²SCAN+rVV10", "program": "dft", "energy_above_hull_meV_per_atom": 42, "magnetic_order": "antiferromagnetic"}, "notes_on_the_results": {"notes": ["Electrons: 19.6 mₑ at 20° from [01−1], 43.5 at 10° from [011] and 180 along a, with a harmonic mean of 37.6. Their density-of-states mass, with all bands and valleys, is 16.1 mₑ. At the edge's own wavevector, the next band of its spin lies 0.05 eV higher. Among the states within 0.1 eV of the edge, that vertical distance falls to zero.", "The gap of these bands, 0.52 eV, is well under HSE06's, 1.59, but HSE06 can overstate the gaps of such compounds, so either may be the nearer.", "The conduction band may be cerium's 4f, which r²SCAN misplaces.", "The magnetic cell is twice as large as the crystal's primitive cell. That folds the bands, so the next band can be the same one, brought from another wavevector.", "The remaining notes are on the crystal's structure and ground state.", "The crystal's relaxation moved far from the starting structure."], "on_the_method": {"known_error": "We have no test on magnets or on bands as narrow as its electrons', whose masses depend strongly on the functional, and whose real carriers often hop as small polarons."}}, "run_times": {"this_property": ["r²SCAN+rVV10 single point with band energies, 11 runs (24 atoms, 72 k-points, spin-polarised): from 46 s (bands at 1 k-point) to 4.0 min (bands at 160 k-points) on 16 vCPUs (Intel Xeon), summing to 29 min.", "BoltzTraP2, band interpolation and Boltzmann transport (24 atoms, 42 bands, 718 irreducible k-points): 47 s on 4 vCPUs (AMD EPYC).", "Together these used 7.7 vCPU-hours."]}}